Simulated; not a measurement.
{"material": "ZnO with uncompensated vacancies on 2.08% of the O sites, stress-free", "series": ["ZnO with n uncompensated anion vacancies, in a cell of 48 formula units, stress-free: the number n changes"], "method": "Plane-wave PAW DFT in our DFT code, with static nuclei, in a neutral periodic cell of 48 formula units, Zn48O47. Structures were searched with the learned potential PET-MAD, which also proposed the steps, and relaxed on r²SCAN+rVV10's forces at the k-point (¼, ¼, ¼). Values in r²SCAN, PBEsol and LDA are each relaxed again in that functional, on its own lattice, and HSE06's are single points on the r²SCAN+rVV10 structures. Energies, gaps and charges are taken on four k-points that include Γ, after a search for lower electronic states, which also tries spin in the main method, and in the others if the gap is narrow. A gap is between the last filled and the first empty level there, a defect's included. The smooth cutoff is centred at 570 eV, or 510 eV in HSE06. The cell's size and c/a are free, and it keeps its hexagonal shape. Coordinations are Hoppe's effective ones, with their weighted bond lengths. The dopants' and vacancies' sites aren't searched again in the reversed state, so it can differ in energy. Uniform reversal is a climbing elastic band on which the columns of atoms along c are held in step. The atoms are otherwise free. A barrier is its top over the starting state. That top wasn't tested for a second unstable direction, so a lower way may lie beside it. The polarisation is half the charge that a reversal moves along c, by Berry phases. Those phases, and the images' and the reversed state's energies, are at (¼, ¼, ¼). The steepest slope is the field along c at which the band's own path would run downhill throughout. Nothing is relaxed in a field, so it only estimates the intrinsic coercive field. Real films switch by nuclei and moving walls, at lower fields. The free path holds no atoms, and its barrier depends on the cell's size. It was searched with PET-MAD, on which its way between the saddles rests. The other methods have only the saddle that is highest in the main one.", "known_errors": ["The checks against measurements give mean differences, for r²SCAN+rVV10 unless another method is named. Our marks were set beforehand. A value's is in brackets, and changes between compositions or stresses have to be within 50% of their size, with 80% going the right way.", "The polarisation, against the remanent one of AlScN, AlBN, AlYN, AlGdN, GaScN and ZnMgO films: 7% off on 15 values (mark 10%); the changes are 37% off; 6 of 6 go the right way. This met our marks.", "The steepest slope of a uniform reversal's energy against its polarisation, in stress-free cells, against alloy films' coercive fields: 4.0 times as large on 9 values (mark 50%). This missed our marks. In clamped AlScN it's 6 times. Films switch by nuclei and moving walls.", "That slope's relative changes, against those of coercive fields: the changes are 39% off; 12 of 14 go the right way. This met our marks.", "Barriers have no measured values. Other dopants weren't checked, nor the effects of vacancies.", "VASP's r²SCAN+rVV10 differs by 1% on 6 barriers (of 228 meV per formula unit on average).", "In undoped crystals, on 24 barriers (of 409 meV per formula unit on average), the differences from the RPA are 3% for r²SCAN+rVV10, 4% for r²SCAN, 8% for PBEsol, 4% for LDA and 2% for HSE06.", "The free path is searched twice, the second time harder, and the lower sound one is kept. ", "Our DFT code warns that the Berry phases' mesh is coarse, but 2×2×4 k-points changed 7 polarisations by 0.2% at most.", "Another quasi-random arrangement of the dopants changed 12 uniform barriers by 4% on average, and 19 meV per formula unit at most."], "starting_state": {"r²SCAN+rVV10": {"a_A": 3.215, "c_A": 5.181, "c_over_a": 1.611, "mean_u": 0.3794, "least_and_most_buckling_of_a_column_A": [0.62, 0.77], "volume_per_cation_site_A3": 23.19, "by_element": {"Zn": {"coordination": 3.9, "bond_A": 1.967, "bader_charge_e": 1.26}, "O": {"coordination": 4.0, "bond_A": 1.967, "bader_charge_e": -1.29}}}, "gap_eV": {"r²SCAN+rVV10": 1.6, "HSE06": 2.49}}, "uniform_reversal": {"by the layered hexagonal structure": {"motion": "Each buckled layer flattens, and buckles the other way.", "barrier_meV_per_formula_unit": {"r²SCAN+rVV10": 110.8, "r²SCAN": 121.1, "PBEsol": 122.7, "LDA": 126.6, "HSE06": 131.9}, "polarisation_uC_per_cm2": {"r²SCAN+rVV10": 86.1, "r²SCAN": 85.5, "PBEsol": 86.3, "LDA": 88.9}, "steepest_slope_as_a_field_there_and_back_MV_per_cm": {"r²SCAN+rVV10": [18.5, 18.5], "r²SCAN": [19.6, 19.6], "PBEsol": [19.5, 20.5], "LDA": [20.9, 20.9]}, "reversed_state's_energy_meV_per_formula_unit": {"r²SCAN+rVV10": 0.0, "r²SCAN": 0.0, "PBEsol": 0.0, "LDA": 0.0}, "r²SCAN+rVV10": {"anions'_mean_travel_against_the_cations_A": 1.249, "effective_charge_of_an_anion_over_that_travel_e": -2.04, "images": {"charge_switched_uC_per_cm2": [0.0, 6.6, 14.6, 24.7, 38.1, 57.6, 85.1, 113.0, 133.1, 147.5, 157.6, 165.6, 172.2], "energy_meV_per_formula_unit": [0.0, 7.6, 27.3, 53.8, 81.9, 104.5, 111.4, 105.4, 83.3, 53.8, 27.2, 7.7, 0.0], "largest_force_left_eV_per_A": 0.05}}, "top": {"r²SCAN+rVV10": {"a_A": 3.4, "c_A": 4.453, "c_over_a": 1.31, "mean_u": 0.4989, "least_and_most_buckling_of_a_column_A": [0.0, 0.01], "volume_per_cation_site_A3": 22.29, "by_element": {"Zn": {"coordination": 4.3, "bond_A": 2.024, "bader_charge_e": 1.28}, "O": {"coordination": 4.4, "bond_A": 2.022, "bader_charge_e": -1.31}}}, "gap_eV": {"r²SCAN+rVV10": 1.31, "HSE06": 2.05}}}}, "lowest_free_path_found": {"search": "PET-MAD relaxed 10 paths, towards 1 reversed state. The one that was kept, by its r²SCAN+rVV10 top, began as the route by the layered hexagonal structure, taken by single columns. It has 19 high summits in PET-MAD, of which r²SCAN+rVV10 refined 2.", "barrier_meV_per_formula_unit": {"r²SCAN+rVV10": 63.9, "r²SCAN": 58.9, "PBEsol": 57.0, "LDA": 64.1, "HSE06": 52.8}, "r²SCAN+rVV10": {"barrier_eV_per_cell": 3.07, "barrier_over_the_lowest_uniform_one": 0.58, "columns_at_the_top": {"under a fifth of the way": 10, "on their way": 1, "over four fifths of the way": 13}}, "top": {"r²SCAN+rVV10": {"a_A": 3.24, "c_A": 5.204, "c_over_a": 1.606, "mean_u": 0.5178, "least_and_most_buckling_of_a_column_A": [-0.78, 0.63], "volume_per_cation_site_A3": 23.66, "by_element": {"Zn": {"coordination": 3.8, "bond_A": 1.964, "bader_charge_e": 1.26}, "O": {"coordination": 3.9, "bond_A": 1.963, "bader_charge_e": -1.29}}}, "gap_eV": {"r²SCAN+rVV10": 1.66, "HSE06": 2.56}}}, "changes": {"from": "ZnO, stress-free", "the barrier to uniform reversal by the layered hexagonal structure, in meV per formula unit": {"r²SCAN+rVV10": 3.2, "r²SCAN": 2.3, "PBEsol": 1.0, "LDA": 2.2, "HSE06": 0.7, "methods_agree_on_the_sign": "too close to tell"}, "the barrier on the lowest free path found, in meV per formula unit": {"r²SCAN+rVV10": -3.0, "r²SCAN": -3.0, "PBEsol": -2.8, "LDA": -3.1, "HSE06": -2.9, "methods_agree_on_the_sign": "yes"}, "the polarisation that reverses by the layered hexagonal structure, in μC/cm²": {"r²SCAN+rVV10": 0.7, "r²SCAN": 0.6, "PBEsol": 0.7, "LDA": 0.6, "methods_agree_on_the_sign": "yes"}}, "r²SCAN+rVV10_structure_at_the_top_by_the_layered_hexagonal_structure": {"cell_A": [[10.199, 0.0, 0.0], [0.0, 11.777, 0.0], [0.0, 0.0, 8.906]], "fractional_positions": {"Zn": "0.0000 0.9999 0.9622; 0.1661 0.2488 0.9730; 0.0000 0.1431 0.2205; 0.1649 0.4130 0.2204; 0.0001 0.9998 0.4794; 0.1660 0.2488 0.4679; 0.0000 0.1683 0.7205; 0.1667 0.4161 0.7205; 0.0000 0.4999 0.9712; 0.1661 0.7512 0.9730; 0.0000 0.6680 0.2205; 0.1457 0.9283 0.2204; 0.0000 0.4998 0.4697; 0.1661 0.7511 0.4679; 0.0000 0.6666 0.7204; 0.1688 0.9161 0.7205; 0.3332 0.9998 0.9737; 0.4999 0.2508 0.9708; 0.3324 0.1660 0.2205; 0.4999 0.4182 0.2204; 0.3331 0.9998 0.4673; 0.4999 0.2508 0.4700; 0.3336 0.1666 0.7204; 0.5000 0.4176 0.7204; 0.3324 0.5003 0.9718; 0.5001 0.7496 0.9719; 0.3303 0.6691 0.2204; 0.5001 0.9171 0.2204; 0.3324 0.5003 0.4691; 0.5000 0.7496 0.4689; 0.3329 0.6669 0.7205; 0.5001 0.9166 0.7204; 0.6670 0.9999 0.9737; 0.8339 0.2488 0.9729; 0.6674 0.1661 0.2205; 0.8352 0.4129 0.2204; 0.6669 0.9999 0.4672; 0.8339 0.2488 0.4679; 0.6663 0.1666 0.7204; 0.8333 0.4161 0.7205; 0.6676 0.5002 0.9718; 0.8339 0.7511 0.9730; 0.6697 0.6690 0.2204; 0.8543 0.9282 0.2203; 0.6676 0.5002 0.4691; 0.8339 0.7512 0.4678; 0.6671 0.6669 0.7204; 0.8313 0.9161 0.7204", "O": "0.1605 0.2441 0.2199; 0.0000 0.1646 0.4709; 0.1664 0.4155 0.4686; 0.0001 0.9996 0.7201; 0.1669 0.2497 0.7199; 0.0000 0.1647 0.9689; 0.1664 0.4155 0.9712; 0.0000 0.5008 0.2198; 0.1640 0.7576 0.2200; 0.0000 0.6666 0.4698; 0.1652 0.9179 0.4700; 0.0000 0.4997 0.7200; 0.1666 0.7503 0.7198; 0.0000 0.6667 0.9699; 0.1653 0.9180 0.9699; 0.3273 0.9979 0.2198; 0.4999 0.2501 0.2198; 0.3336 0.1666 0.4693; 0.5000 0.4177 0.4691; 0.3340 0.9999 0.7200; 0.5000 0.2507 0.7199; 0.3336 0.1666 0.9704; 0.5000 0.4177 0.9706; 0.3310 0.5005 0.2199; 0.5000 0.7494 0.2199; 0.3324 0.6672 0.4687; 0.5000 0.9168 0.4676; 0.3328 0.5003 0.7199; 0.5000 0.7499 0.7199; 0.3324 0.6673 0.9711; 0.5001 0.9168 0.9722; 0.6727 0.9981 0.2201; 0.8394 0.2439 0.2199; 0.6663 0.1667 0.4694; 0.8336 0.4155 0.4686; 0.6662 0.9999 0.7197; 0.8331 0.2497 0.7198; 0.6663 0.1667 0.9703; 0.8336 0.4155 0.9712; 0.6689 0.5003 0.2199; 0.8359 0.7575 0.2200; 0.6676 0.6672 0.4687; 0.8349 0.9181 0.4697; 0.6672 0.5003 0.7198; 0.8335 0.7503 0.7197; 0.6677 0.6672 0.9710; 0.8348 0.9179 0.9699"}}, "run_times": ["one route's r²SCAN+rVV10 relaxations and elastic bands in our DFT code, with starts and steps from PET-MAD (95 atoms): 456 s on 8 vCPUs (AMD EPYC).", "a search for paths with PET-MAD, and its r²SCAN+rVV10 saddles in our DFT code, 2 runs (95 atoms): 2,428 to 2,455 s each on 16 vCPUs (Intel Xeon).", "r²SCAN+rVV10 single points in our DFT code, with a search for lower electronic states and Bader charges (95 atoms): 1,067 s on 8 vCPUs (Intel Xeon).", "the phases, bands and saddle relaxed again in r²SCAN, in our DFT code, with steps from PET-MAD (95 atoms): 634 s on 8 vCPUs (Intel Xeon).", "r²SCAN single points in our DFT code, with a search for lower electronic states (95 atoms): 336 s on 8 vCPUs (Intel Xeon).", "the phases, bands and saddle relaxed again in PBEsol, in our DFT code, with steps from PET-MAD (95 atoms): 444 s on 8 vCPUs (Intel Xeon).", "PBEsol single points in our DFT code, with a search for lower electronic states (95 atoms): 247 s on 8 vCPUs (Intel Xeon).", "the phases, bands and saddle relaxed again in LDA, in our DFT code, with steps from PET-MAD (95 atoms): 322 s on 8 vCPUs (Intel Xeon).", "LDA single points in our DFT code, with a search for lower electronic states (95 atoms): 113 s on 8 vCPUs (Intel Xeon).", "HSE06 single points in our DFT code, with a search for lower electronic states (95 atoms): 3,504 s on 16 vCPUs (AMD EPYC).", "r²SCAN+rVV10 single points in our DFT code, with a search for lower electronic states and Berry phases (95 atoms): 292 s on 8 vCPUs (Intel Xeon).", "r²SCAN single points in our DFT code, with a search for lower electronic states and Berry phases (95 atoms): 199 s on 8 vCPUs (AMD EPYC).", "PBEsol single points in our DFT code, with a search for lower electronic states and Berry phases (95 atoms): 145 s on 8 vCPUs (AMD EPYC).", "LDA single points in our DFT code, with a search for lower electronic states and Berry phases (95 atoms): 149 s on 8 vCPUs (AMD EPYC)."]}